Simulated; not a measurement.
{"formula": "Ca3PdGa3Ge2", "space_group": "P-62m", "property": "relaxed structure and formation energy", "method": {"name": "r²SCAN", "program": "dft", "known_error": "On alloys and other crystals with few anions or none in our tests, it missed measured formation enthalpies by 0.05 eV per atom and volumes by 1.5% on average. Its competing phases and elements may have used any of our builds. Put on one zero, their energies agreed within 0.13 meV per atom in nine of ten, but about one magnetic run in fifty ended in another state."}, "notes": ["A learned potential took the relaxation's first steps, and DFT finished it. No distortion of lower symmetry was looked for, except any that an order of spins or orbitals brings, so the crystal may be unstable against one.", "The hull is built from a list of measured and predicted phases of these elements, in the same method. Most of those were relaxed by a learned potential and then loosely by DFT, which in a few left the potential's cell as it was.", "In our tests the cohesive energies of 22 transition metals missed by 0.4 eV per atom on average, and a compound carries its elements' errors in proportion.", "The states at the Fermi level are averaged over about 0.1 eV.", "Our list of phases has no other structure of this formula, so none was compared."], "structure": {"cell": {"a": 6.936, "c": 4.373}, "sites": [["Ca", "3f", 0.4223, 0, 0], ["Pd", "1a", 0, 0, 0], ["Ga", "3g", 0.7662, 0, 0.5], ["Ge", "2d", "1/3", "2/3", 0.5]], "relaxed_in": "r²SCAN", "before_relaxation": {"source": "a calculated one from the Alexandria database", "space_group": "P-62m", "cell": {"a": 6.988, "c": 4.416}, "sites": [["Ca", "3f", 0.4223, 0, 0], ["Pd", "1a", 0, 0, 0], ["Ga", "3g", 0.7659, 0, 0.5], ["Ge", "2d", "1/3", "2/3", 0.5]]}}, "values": {"formation_energy_eV_per_atom": -0.686, "energy_above_hull_meV_per_atom": 18, "cohesive_energy_eV_per_atom": 3.64, "band_gap_eV": 0.0, "states_at_fermi_level_per_eV_per_atom": 0.27, "unenhanced_sommerfeld_coefficient_mJ_per_K2_per_mol_of_atoms": 0.63, "density_g_per_cm3": 5.3, "volume_Å3_per_atom": 20.24, "magnetic_order": "none", "dimensions_of_bonding": 3, "is_polar": false, "nearest_neighbours_Å": {"Ga–Ge": 2.72, "Pd–Ga": 2.72, "Ca–Pd": 2.93}, "neighbours": {"Ca": "1 Pd at 2.93 Å, 4 Ge at 3.01 Å, 6 Ga (2 at 3.24 and 4 at 3.35 Å) and 4 Ca at 3.59 Å", "Pd": "6 Ga at 2.72 Å and 3 Ca at 2.93 Å", "Ga": "2 Pd at 2.72 Å, 2 Ge at 2.72 Å, 2 Ga at 2.81 Å and 6 Ca (2 at 3.24 and 4 at 3.35 Å)", "Ge": "3 Ga at 2.72 Å and 6 Ca at 3.01 Å"}, "lowest_mixture_of_other_formulas": [{"formula": "Ca3Ga2Ge2", "space_group": "Immm", "share_of_atoms": 0.486, "formation_energy_eV_per_atom": -0.706, "structure_is_by_analogy": true}, {"formula": "CaPdGa3", "space_group": "Cmcm", "share_of_atoms": 0.208, "formation_energy_eV_per_atom": -0.653, "structure_is_by_analogy": true}, {"formula": "Ca2PdGe3", "space_group": "P6/mmm", "share_of_atoms": 0.167, "formation_energy_eV_per_atom": -0.746}, {"formula": "Ca2Pd3Ga5", "space_group": "Ibam", "share_of_atoms": 0.139, "formation_energy_eV_per_atom": -0.718, "structure_is_from": "OQMD"}], "energy_above_that_mixture_meV_per_atom": 18}, "notes_on_the_results": {"notes": ["The formation energy is relative to fcc Ca, fcc Pd (ferromagnetic in r²SCAN, unlike the real metal; the moments lower that metal by about 10 meV per Pd atom), α-Ga and diamond Ge.", "No moments survive from a start with parallel spins."]}, "run_times": {"relaxation_and_ground_state": ["The learned potential PET-MAD, first guess at the structure, which DFT may not use (9 atoms): 14 s on 4 vCPUs (AMD EPYC).", "r²SCAN single point, 4 runs (9 atoms): from 11 s (200 k-points, light settings) to 26 s (588 k-points) on 4 vCPUs (AMD EPYC), summing to 70 s.", "r²SCAN relaxation (9 atoms, 243 k-points, 5 steps): 21 s on 4 vCPUs (AMD EPYC).", "r²SCAN relaxation (9 atoms, 588 k-points, 4 steps): 15 s on 16 vCPUs (AMD EPYC).", "r²SCAN single point with band energies (9 atoms, 324 k-points, bands at 130 k-points): 15 s on 16 vCPUs (AMD EPYC).", "Together these used 15 vCPU-minutes."]}}